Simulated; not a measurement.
{"title": "A matched pair for the selective deposition of Mo: Mo(MeCp)(CO)₂(NO), with no inhibitor, on Cu(111) and on SiO₂", "precursor": "Mo(MeCp)(CO)₂(NO) [dicarbonyl(methylcyclopentadienyl)(nitrosyl)molybdenum]", "co-reactant": "H₂ [hydrogen]", "series": ["Selective deposition: Mo(MeCp)(CO)₂(NO) [dicarbonyl(methylcyclopentadienyl)(nitrosyl)molybdenum], with no inhibitor, on two surfaces. The first is each member in turn, and the second is amorphous SiO₂ with 4.1 OH per nm²", "Selective deposition: each precursor, with no inhibitor, on two surfaces. The first is bare Cu(111), and the second is amorphous SiO₂ with 4.1 OH per nm²"], "method": "Plane-wave PAW DFT, on periodic slabs. Learned potentials quenched any glass and proposed the poses and paths, and r²SCAN+rVV10 refined the lowest, so it gives the structures, bond lengths and charges. The other functionals' energies are single points on those structures, with hybrids only where the slab has a gap. A lower pose or path may exist, and only a few sorts of first reaction were searched.", "known_errors": "Such calculations failed our test of whether they predict a measured selectivity. A kinetic rule, which we fixed beforehand, turned their energies into a call of growth on one surface, on the other, or with no selectivity. It was right for 22 of 50 published cases (44%), where always saying “no selectivity” is right for 25. Of the 25 selective cases it got 6 and had 3 backwards, and it called 9 of the other 25 selective. Where all the functionals agreed it was right for 19 of 38. On 24 further cases it got 11, as does that same guess. This tests the slabs, the energies and that rule together, and says nothing of any one energy's accuracy. The simpler comparisons of rates that are given here weren't tested themselves, and neither they nor the methods' agreement should be read as a forecast of whether or where a film grows. Each surface is one small, ideal patch, which is taken to stay as it is. A rate is that of the most reactive site that was found, however scarce, so a face with few such sites can seem as reactive as one with many. Steps, grain boundaries, dirt, later reactions, the precursor's decomposition in the gas and the growth of nuclei are left out, so a ratio of first steps' rates isn't a film's selectivity. This method's transition states missed our check against measurements: r²SCAN+rVV10 put 18 of 19, mostly of small molecules on silicon and metals, lower against the gas than experiments do, and was off by 0.38 eV on average (76% of their mean size, or 3.7 decades in a rate at 250 °C), and rev-vdW-DF2 by 0.30 eV (59%). A second check judged r²SCAN+rVV10's mean errors by pass marks that we fixed beforehand. Its measurements are mostly of small molecules, and its desorptions mostly of weakly bound ones, near 200 K. The 55 free-energy barriers to desorption from metals were 22% off, mostly too high, which passes, but is no better than guessing one value for all (rev-vdW-DF2 was 30% off, mostly too low, and misses). Without Au and Ag r²SCAN+rVV10's error is 32%, which would miss. The 31 on bare oxides and graphite were 18% off, which passes (rev-vdW-DF2 was 29% off, and misses). The 20 prefactors of desorption were 1.5 decades off, mostly too high, which only just passes, but is no better than guessing one value for all. The 16 free-energy barriers to a first reaction on metals were 26% off, mostly too low, which misses (rev-vdW-DF2 was 26% off, mostly too low, and misses). The 14 free-energy barriers to a layer's decomposition on metals were 51% off, mostly too high, which misses, and is no better than guessing one value for all (rev-vdW-DF2 was 50% off, and misses). The worst was four times too high, in a perfect layer that left its fragments no free site, and 3 more layers gave no value. The 10 chances that a precursor reacts at a collision were 4.2 decades off, too high in 8, which misses, and is no better than guessing one value for all (rev-vdW-DF2 was 4.0 decades off, too high in 8, and misses). About half of those references are our estimates from the dose that saturates a face, whereas the calculation is for its best site. The 12 chances that H₂ or CH₄ reacts at a collision with a metal were 1.6 decades off, too high in 12, which passes (rev-vdW-DF2 was 1.0 decades off, too high in 10, and passes). The 43 full layers' densities were 27% off, which misses. On metals the outcome was right for 42 of 43 molecules that react on heating, and 18 of 27 that leave whole, which misses. Another 5 of its slowest cases hadn't ended. No rate was checked for a precursor of Mo, Ru or Hf, on a native oxide, or for any precursor on a layer. The SiO₂ slab isn't in its lowest form. The values here count from the slab as it was prepared, unless they say otherwise.", "definitions": "Energies are electronic ones, in eV, with no zero-point term. A binding energy, a top and a reaction energy count from the surface and the molecule apart, and are negative where they lie lower. A reaction's top is its highest saddle, or what stands in for one, and its products may lie higher still. Its barrier is that top above the whole molecule's bound state, as it's given. No barrier was searched between that state and the gas or a path's start, so the desorption barrier is taken as the binding's size. A reaction's values are those of the site where its path was followed, and its product may lie lower at another. A table of the fastest reaction's rates takes each method's own fastest at each temperature. Where an earlier saddle is given, though, it does lie between the gas and the bound state, and the top is the highest after it. A star marks what is bound to the surface, and ·H a molecule or ligand that has taken up a hydrogen.", "rates": {"about": "Rates are by transition-state theory, from each named method's energies on r²SCAN+rVV10's structures, with a value for each temperature. The spread is the range of the methods' logarithms. rev-vdW-DF2 and optB88-vdW are close kin, so their agreement shows little. Gases are ideal, with their translation, rigid rotation, symmetry number and spin. Calculated vibrations are r²SCAN+rVV10's harmonic ones, of the whole molecule and of the surface's light atoms that it engages. A small imaginary one counts as real, and any under 50 cm⁻¹ is raised to that. Estimated vibrations come from a rule of ours, which turns a gas's rigid motions into soft vibrations and is fitted to calculated ones, so their prefactors are only typical ones. On 919 calculated states, most of them outside that fit, it misses the free energy's thermal part by 12% on average (about 13-fold in a rate at 280 °C), and by far more with bulky ligands, so it's shifted to match a like calculated state where there is one. Where H₂ meets a precursor's fragment, the estimate for a top or an added product is instead the median of the like calculated ones, which misses those by 7% on average. Every site is taken to cover 0.2 nm², to match the calculated one, to ignore its neighbours and to trap each molecule that strikes it while it's empty. Desorption follows from that by detailed balance. Where an earlier saddle lies between the gas and the bound molecule, desorption has to cross that too. “At once” marks a constant over kT/h, about 10¹³ s⁻¹, where this theory fails and no spread is given. A reaction's rate is how fast an unreacted site is converted for good, if that were its only reaction. A product can fall back until its by-product leaves, or until a further step uses it up, which is assumed to take a second. Only the time that a site spends unreacted is counted, so a rate can exceed that step's. An H atom that splits off an arriving molecule on a metal is assumed not to return. The rate includes the wait for a molecule, so it can't exceed the collisions, and methods that all reach that limit may still differ on the barrier. Tunnelling, other conformers and a weakly bound molecule's free gliding are left out, so the spread isn't the whole error. These are single steps on an ideal face, and not rates of growth.", "celsius": [150, 250, 350], "pressures_Pa": {"precursor": 10, "co-reactant": 100}}, "surfaces": {"Cu(111)": {"is": "bare Cu(111)", "work_function_eV": {"r²SCAN+rVV10": 4.93}}, "SiO₂": {"is": "amorphous SiO₂ with 4.1 OH per nm²", "note": "This is one patch of 1.5 nm² of one glass, whose sites differ from each other and from other patches'. It has strained small rings, and hollows about 5 Å deep.", "slab's_band_edges_from_the_vacuum_eV": {"r²SCAN+rVV10": {"highest_filled": -8.15, "lowest_empty": -1.93}, "HSE06-D3(BJ)": {"highest_filled": -9.09, "lowest_empty": -1.75}}}}, "precursor_on_the_clean_surfaces": {"Cu(111)": {"cell": "0.88 nm², 64 atoms before the gas, 4×4 k-points and 540 eV", "whole_molecule": {"held_by": "2 bonds between its C and the face's Cu and 2 bonds between its Mo and the face's Cu", "shortest_distances_Å": {"its C to the face's Cu": 1.95, "its Mo to the face's Cu": 2.84}, "its_most_stretched_bond": "Mo–C, by 8%", "bader_charge_of_the_bound_molecule_e": -0.22, "binding_energy_eV": {"r²SCAN+rVV10": -1.28, "rev-vdW-DF2": -0.74, "optB88-vdW": -0.8, "spread": "0.54 eV (42%)"}, "vibrations": "calculated", "desorption": {"log10_prefactor_per_second_at_250_C": 14.9, "log10_rate_constant_per_second": {"r²SCAN+rVV10": [3.7, 6.1, 7.4], "rev-vdW-DF2": [7.3, 8.5, 9.3], "optB88-vdW": [8.7, 9.7, 10.2], "spread": [5.0, 3.6, 2.8]}}}, "fastest_reaction_by_r²SCAN+rVV10_at_250_C": {"equation": "Mo(MeCp)(CO)₂(NO) → O* + C₈H₇MoNO₂*", "doubts": ["Some of these results are doubtful; see the notes after them."], "sort": "scission of its N–O bond", "lengths_at_its_top_Å": {"N–O, parting": 1.74}, "bader_charge_of_the_gas's_atoms_at_its_end_e": -1.7, "barrier_eV": {"r²SCAN+rVV10": 0.71, "rev-vdW-DF2": 0.85, "optB88-vdW": 0.79, "spread": "0.14 eV (20%)"}, "top_eV": {"r²SCAN+rVV10": -0.57, "rev-vdW-DF2": 0.11, "optB88-vdW": -0.01, "spread": "0.68 eV (119%)"}, "reaction_energy_eV": {"r²SCAN+rVV10": -2.48, "rev-vdW-DF2": -1.56, "optB88-vdW": -1.67, "spread": "0.92 eV (37%)"}, "vibrations": "calculated and estimated", "log10_prefactor_per_second_at_250_C": 12.4, "notes_on_the_results": {"doubts": ["Its reaction energy is that of a lower form of the product, to which no way was calculated."]}}, "log10_rate_of_the_fastest_reaction_per_site_per_second": {"r²SCAN+rVV10": [4.2, 3.5, 2.7], "rev-vdW-DF2": [0.2, -2.7, -2.9], "optB88-vdW": [1.0, -1.8, -1.9], "spread": [4.0, 6.2, 5.6]}, "other_reactions": [{"equation": "Mo(MeCp)(CO)₂(NO) → Mo(MeCp)(CO)₂* + NO*", "r²SCAN+rVV10": {"top_eV": -0.79, "reaction_energy_eV": -1.33}, "notes_on_the_results": {"doubts": ["At 250 °C its product mostly falls back."]}}, {"equation": "Mo(MeCp)(CO)₂(NO) → Mo(MeCp)(CO)(NO)* + CO*", "doubts": ["Some of these results are doubtful; see the notes after them."], "r²SCAN+rVV10": {"earlier_saddle_on_the_way_to_the_bound_molecule_eV": -0.58, "top_eV": -1.25, "reaction_energy_eV": -1.84}, "notes_on_the_results": {"doubts": ["At 250 °C its product mostly falls back.", "Another proposed path, which might be lower, came to nothing in DFT.", "The bound molecule, or a like form of it, lies on its path, past a saddle at -0.58 eV in r²SCAN+rVV10. That saddle counts in the rate from the gas and in desorption, though another way in might be lower. The top that is given is the highest after it, and its vibrations are estimated."]}}, {"equation": "Mo(MeCp)(CO)₂(NO) → C₈H₆MoNO₃* + H*, by C–H scission", "doubts": ["Some of these results are doubtful; see the notes after them."], "r²SCAN+rVV10": {"top_eV": 0.26, "reaction_energy_eV": -0.81}, "notes_on_the_results": {"doubts": ["Another proposed path, which might be lower, came to nothing in DFT."]}}]}, "SiO₂": {"cell": "1.45 nm², 101 atoms before the gas, 1×1 k-points and 540 eV", "doubts": ["Some of these results are doubtful; see the notes after them."], "whole_molecule": {"held_by": "2 hydrogen bonds between its O and the face's H", "shortest_distances_Å": {"its O to the face's H": 1.76}, "its_most_stretched_bond": "N–O, by 3%", "bader_charge_of_the_bound_molecule_e": 0.03, "binding_energy_eV": {"r²SCAN+rVV10": -1.17, "rev-vdW-DF2": -1.04, "optB88-vdW": -1.4, "HSE06-D3(BJ)": -1.32, "ωB97M-V": -1.34, "spread": "0.36 eV (31%)"}, "vibrations": "calculated", "desorption": {"log10_prefactor_per_second_at_250_C": 19.3, "log10_rate_constant_per_second": {"r²SCAN+rVV10": [6.5, 9.0, 10.6], "rev-vdW-DF2": [8.1, 10.2, 11.7], "optB88-vdW": [3.7, 6.7, 8.7], "HSE06-D3(BJ)": [4.7, 7.5, 9.4], "ωB97M-V": [4.5, 7.3, 9.2], "spread": [4.4, 3.5, 3.0]}}}, "fastest_reaction_by_r²SCAN+rVV10_at_250_C": {"equation": "O–H* + Mo(MeCp)(CO)₂(NO) → O–Mo(CO)₂(NO)* + MeCpH", "sort": "exchange of its MeCp with the face's O–H", "lengths_at_its_top_Å": {"O–H, parting": 0.98, "H–C, forming": 1.93, "Mo–O, forming": 2.52}, "barrier_eV": {"r²SCAN+rVV10": 1.79, "rev-vdW-DF2": 1.82, "optB88-vdW": 1.83, "HSE06-D3(BJ)": 1.87, "ωB97M-V": 2.08, "spread": "0.29 eV (16%)"}, "top_eV": {"r²SCAN+rVV10": 0.62, "rev-vdW-DF2": 0.78, "optB88-vdW": 0.43, "HSE06-D3(BJ)": 0.54, "ωB97M-V": 0.74, "spread": "0.35 eV (56%)"}, "reaction_energy_with_the_by_product_in_the_gas_eV": {"r²SCAN+rVV10": 0.56, "rev-vdW-DF2": 0.67, "optB88-vdW": 0.36, "HSE06-D3(BJ)": 0.55, "ωB97M-V": 0.63, "spread": "0.31 eV (55%)"}, "desorption_barrier_of_the_by_product_eV": {"r²SCAN+rVV10": 1.0, "rev-vdW-DF2": 0.9, "optB88-vdW": 1.02, "HSE06-D3(BJ)": 0.94, "ωB97M-V": 1.04, "spread": "0.14 eV (14%)"}, "vibrations": "calculated", "log10_prefactor_per_second_at_250_C": 14.2}, "log10_rate_of_the_fastest_reaction_per_site_per_second": {"r²SCAN+rVV10": [-9.2, -7.7, -6.6], "rev-vdW-DF2": [-11.1, -9.2, -7.9], "optB88-vdW": [-7.5, -5.8, -5.0], "HSE06-D3(BJ)": [-8.4, -6.9, -6.0], "ωB97M-V": [-8.6, -7.2, -6.3], "spread": [3.6, 3.4, 2.9]}, "other_reactions": [{"equation": "Mo(MeCp)(CO)₂(NO) → Mo(MeCp)(CO)(NO)* + CO", "doubts": ["Some of these results are doubtful; see the notes after them."], "r²SCAN+rVV10": {"top_eV": 0.8, "reaction_energy_with_the_by_product_in_the_gas_eV": 0.7}, "notes_on_the_results": {"doubts": ["Another proposed path, which might be lower, came to nothing in DFT."]}}], "notes_on_the_results": {"doubts": ["D3's coefficients for Mo switch near these structures, by a step of about 0.09 eV for each such atom, so HSE06-D3(BJ)'s values are less sure."]}}}, "co_reactant_on_the_clean_surface": {"Cu(111)": {"cell": "0.88 nm², 64 atoms before the gas, 4×4 k-points and 510 eV", "whole_molecule": {"held_by": "no bond or hydrogen bond, going by distances", "shortest_distances_Å": {"its H to the face's Cu": 2.99}, "bader_charge_of_the_bound_molecule_e": -0.01, "binding_energy_eV": {"r²SCAN+rVV10": -0.04, "rev-vdW-DF2": -0.04, "optB88-vdW": -0.06, "spread": "0.02 eV"}, "vibrations": "calculated", "desorption": {"log10_prefactor_per_second_at_250_C": 11.4, "log10_rate_constant_per_second": {"r²SCAN+rVV10": [11.9, 11.8, 11.7], "rev-vdW-DF2": [12.0, 11.9, 11.8], "optB88-vdW": [11.8, 11.7, 11.6], "spread": [0.2, 0.2, 0.2]}}}, "fastest_reaction_by_r²SCAN+rVV10_at_250_C": {"equation": "H₂ → H* + H*", "doubts": ["Some of these results are doubtful; see the notes after them."], "sort": "scission of its H–H bond", "lengths_at_its_top_Å": {"H–H, parting": 0.91}, "bader_charge_of_the_gas's_atoms_at_its_end_e": -0.6, "barrier_eV": {"r²SCAN+rVV10": 0.37, "rev-vdW-DF2": 0.57, "optB88-vdW": 0.68, "spread": "0.31 eV (84%)"}, "top_eV": {"r²SCAN+rVV10": 0.33, "rev-vdW-DF2": 0.53, "optB88-vdW": 0.62, "spread": "0.29 eV (88%)"}, "reaction_energy_eV": {"r²SCAN+rVV10": -0.73, "rev-vdW-DF2": -0.38, "optB88-vdW": -0.28, "spread": "0.45 eV (62%)"}, "vibrations": "calculated", "log10_prefactor_per_second_at_250_C": 9.6, "notes_on_the_results": {"doubts": ["By r²SCAN+rVV10 at 250 °C its H could return within a second, so its rate holds only if that H is carried off.", "Its reaction energy is that of a lower form of the product, to which no way was calculated."]}}, "log10_rate_of_the_fastest_reaction_per_site_per_second": {"r²SCAN+rVV10": [0.7, 1.4, 1.8], "rev-vdW-DF2": [-1.7, -0.6, 0.2], "optB88-vdW": [-2.8, -1.5, -0.6], "spread": [3.5, 2.9, 2.4]}}}, "co_reactant_on_what_the_precursor_leaves_at_250_C": {"SiO₂": {"the_fragment": "It's the product of O–H* + Mo(MeCp)(CO)₂(NO) → O–Mo(CO)₂(NO)* + MeCpH. The fragment is taken as given. By r²SCAN+rVV10 at 250 °C and 10 Pa it forms at 10^-7.7 s⁻¹ for each site. An atom that is called the face's may be the fragment's.", "cell": "1.45 nm², 107 atoms before the gas, 1×1 k-points and 540 eV", "whole_molecule": {"held_by": "no bond or hydrogen bond, going by distances", "shortest_distances_Å": {"its H to the face's Mo": 2.08}, "its_most_stretched_bond": "H–H, by 4%", "bader_charge_of_the_bound_molecule_e": 0.01, "binding_energy_eV": {"r²SCAN+rVV10": -0.31, "rev-vdW-DF2": -0.26, "optB88-vdW": -0.26, "HSE06-D3(BJ)": -0.32, "ωB97M-V": -0.34, "spread": "0.08 eV (26%)"}, "vibrations": "calculated", "desorption": {"log10_prefactor_per_second_at_250_C": 14.9, "log10_rate_constant_per_second": {"r²SCAN+rVV10": [12.5, 12.9, "at once"], "rev-vdW-DF2": ["at once", "at once", "at once"], "optB88-vdW": ["at once", "at once", "at once"], "HSE06-D3(BJ)": [12.4, 12.9, "at once"], "ωB97M-V": [12.1, 12.6, 13.0]}}}, "fastest_reaction_by_r²SCAN+rVV10_at_250_C": {"equation": "Mo(CO)₂(NO)* + H₂ → Mo(CO)(NO)(H₂)* + CO", "doubts": ["Some of these results are doubtful; see the notes after them."], "sort": "displacement of the fragment's CO", "lengths_at_its_top_Å": {"Mo–C, parting": 3.67, "Mo–H, forming": 1.73}, "barrier_eV": {"r²SCAN+rVV10": 1.64, "rev-vdW-DF2": 1.67, "optB88-vdW": 1.64, "HSE06-D3(BJ)": 1.52, "ωB97M-V": 1.22, "spread": "0.45 eV (27%)"}, "top_eV": {"r²SCAN+rVV10": 1.33, "rev-vdW-DF2": 1.42, "optB88-vdW": 1.38, "HSE06-D3(BJ)": 1.2, "ωB97M-V": 0.88, "spread": "0.54 eV (41%)"}, "reaction_energy_with_the_by_product_in_the_gas_eV": {"r²SCAN+rVV10": 1.46, "rev-vdW-DF2": 1.47, "optB88-vdW": 1.54, "HSE06-D3(BJ)": 1.33, "ωB97M-V": 1.03, "spread": "0.51 eV (35%)"}, "desorption_barrier_of_the_by_product_eV": {"r²SCAN+rVV10": 0.33, "rev-vdW-DF2": 0.28, "optB88-vdW": 0.38, "HSE06-D3(BJ)": 0.2, "ωB97M-V": 0.29, "spread": "0.18 eV (55%)"}, "vibrations": "calculated", "log10_prefactor_per_second_at_250_C": 13.2, "notes_on_the_results": {"doubts": ["Its saddle is very loose, or another motion's."]}}, "log10_rate_of_the_fastest_reaction_per_site_per_second": {"r²SCAN+rVV10": [-12.1, -8.9, -6.8], "rev-vdW-DF2": [-13.1, -9.7, -7.5], "optB88-vdW": [-12.6, -9.4, -7.2], "HSE06-D3(BJ)": [-10.6, -7.7, -5.8], "ωB97M-V": [-6.7, -4.6, -3.2], "spread": [6.4, 5.1, 4.3]}, "other_reactions": [{"equation": "Mo(CO)₂(NO)* + H₂ → MoH(CO)₂(NO)* + H*, with that H on an atom that held the fragment", "r²SCAN+rVV10": {"top_eV": 0.67, "reaction_energy_eV": 0.55}, "notes_on_the_results": {"doubts": ["At 250 °C its product mostly falls back."]}}]}}, "comparison": {"about": "These are calculated steps on ideal slabs, and no forecast of whether or where a film grows, even where the methods agree. A rule that we built on such steps called 22 of 50 published cases of selective deposition rightly (44%), where always saying “no selectivity” gets 25. What follows comes from the same states as the rates above. The precursor's uptake is how often an empty site gains it for at least a second. Where the bound molecule stays that long, every collision is assumed to count, less any that a calculated saddle before that state turns back. Otherwise it's the collisions times the chance of its likeliest reaction that leaves its central atom there. It has a range where a product can fall back or carry that atom off, or where the whole molecule, if it ignored its neighbours, would fill most sites but leaves within a second, as the further step that uses that state up takes a second or no time. Where r²SCAN+rVV10 has a by-product leave within that second, its calculated exit is the further step, and gives no range.", "log10_of_the_precursor's_uptake_on_Cu(111)_over_that_on_SiO₂": {"r²SCAN+rVV10": [13.4, 11.2, "9.3 to 10.6"], "rev-vdW-DF2": ["11.3 to 12.5", "6.6 to 10.1", "5.0 to 8.5"], "optB88-vdW": ["-3.2 to 10.4", "4.0 to 8.5", "3.1 to 7.1"], "spread": [16.6, 7.2, 6.2]}, "at_250_C": "By r²SCAN+rVV10, on Cu(111) the precursor is taken up by reacting (Mo(MeCp)(CO)₂(NO) → O* + C₈H₇MoNO₂*), at about 10^4 s⁻¹. On SiO₂ the precursor is taken up by reacting (O–H* + Mo(MeCp)(CO)₂(NO) → O–Mo(CO)₂(NO)* + MeCpH), at about 10^-8 s⁻¹. Its calculated uptake is at least tenfold faster on Cu(111) by all 3 methods."}, "run_times": {"about": "Measured hours of all the calculations that this pair draws on, most of which other records share. A card is a GPU.", "programs": ["dft", "dft", "PET-MAD-S 1.6.0", "dft-python", "simple-dftd3 1.7"], "r²SCAN+rVV10": {"core_hours": 1435.54}, "rev-vdW-DF2": {"core_hours": 121.95}, "optB88-vdW": {"core_hours": 111.84}, "HSE06-D3(BJ)": {"core_hours": 53.0, "card_hours": 0.01}, "ωB97M-V": {"core_hours": 202.15, "card_hours": 0.01}, "searches, and other runs": {"core_hours": 339.66, "card_hours": 0.11}}}